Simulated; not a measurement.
{"formula": "CsNbN2", "space_group": "Fd-3m", "property": "phonon spectrum", "method": {"name": "harmonic phonons by finite displacements in r²SCAN", "program": "Our DFT code for the forces and phonopy 4.13 for the interpolation, with our own scripts for the force constants and sums", "known_error": "In our tests of r²SCAN, 11 of 136 crystals with a measured structure had an imaginary mode, and in 7 crystals whose lowest mode was at 20i to 73i cm⁻¹, VASP's lay within 9 cm⁻¹ of it."}, "notes": ["The force constants are from frozen waves at 6 distinct wavevectors, on a superlattice that is at least 17 Å across.", "The LO–TO splitting is from Born charges and ε∞ found by perturbation theory in our DFT code with r²SCAN.", "The zone's boundary is listed only where a wave doubles the cell.", "The dispersion's lines are in the reciprocal axes of the conventional cell, and run from Γ up to the wave that doubles the primitive cell. A point with * is interpolated, which is least sure for the lowest branches, and can make a real mode imaginary. At ζ = 0 the longitudinal modes have their shift for that direction.", "A negative frequency is an imaginary one.", "The remaining notes are on the crystal's structure and ground state.", "A real form can lie above another if it is made at high pressure or temperature. DFT can also misrank two forms, as r²SCAN puts rutile above anatase, and hcp Co above bcc.", "The gap in r²SCAN is typically 20 to 30% too narrow, by our tests."], "caution": "Some of these results are doubtful; see the notes after them.", "values": {"has_imaginary_modes": true, "most_imaginary_frequency_cm-1": -103, "most_imaginary_at": "Γ", "highest_frequency_cm-1": 1078, "optical_frequencies_at_gamma_cm-1": [-103, -103, -103, 45, 45, 45, 67, 67, 67, 329, 329, 329, 332, 332, 359, 359, 359, 654, 654, 654, 1078], "frequencies_at_zone_boundary_cm-1": {"L": [-101, -36, -36, 29, 29, 38, 68, 68, 70, 209, 213, 213, 217, 217, 228, 332, 332, 378, 378, 400, 686, 686, 987, 1061], "X": [-64, -64, 32, 32, 54, 54, 67, 67, 194, 194, 206, 206, 229, 229, 233, 233, 367, 367, 393, 393, 717, 717, 1032, 1032]}, "dispersion_cm-1": {"(ζ, 0, 0)": {"ζ = 0": [-103, -103, -103, 0, 0, 0, 45, 45, 58, 67, 67, 67, 329, 329, 332, 332, 334, 359, 359, 359, 654, 654, 934, 1078], "ζ = 1/4*": [-92, -92, -73, 26, 26, 38, 50, 50, 65, 68, 68, 78, 313, 313, 322, 326, 339, 362, 369, 369, 665, 665, 945, 1075], "ζ = 1/2": [-74, -74, 29, 29, 49, 61, 68, 68, 94, 94, 97, 129, 282, 282, 299, 308, 352, 365, 382, 382, 690, 690, 972, 1068], "ζ = 3/4*": [-66, -66, 30, 30, 52, 57, 67, 67, 149, 149, 175, 182, 245, 245, 268, 277, 362, 367, 390, 390, 710, 710, 1004, 1054], "ζ = 1": [-64, -64, 32, 32, 54, 54, 67, 67, 194, 194, 206, 206, 229, 229, 233, 233, 367, 367, 393, 393, 717, 717, 1032, 1032]}, "(ζ, ζ, 0)": {"ζ = 0": [-103, -103, -103, 0, 0, 0, 45, 45, 58, 67, 67, 67, 329, 329, 332, 332, 334, 359, 359, 359, 654, 654, 934, 1078], "ζ = 1/4*": [-90, -78, -32, 26, 29, 43, 55, 57, 67, 68, 70, 110, 291, 314, 318, 322, 329, 365, 369, 385, 665, 676, 957, 1073], "ζ = 1/2": [-71, 26, 32, 43, 59, 65, 71, 81, 103, 105, 117, 212, 218, 292, 292, 301, 316, 362, 382, 409, 689, 718, 991, 1059], "ζ = 3/4*": [-63, 24, 32, 48, 55, 66, 70, 99, 154, 155, 165, 167, 248, 260, 267, 277, 319, 364, 391, 411, 711, 730, 1018, 1043], "ζ = 1": [-64, -64, 32, 32, 54, 54, 67, 67, 194, 194, 206, 206, 229, 229, 233, 233, 367, 367, 393, 393, 717, 717, 1032, 1032]}, "(ζ, ζ, ζ)": {"ζ = 0": [-103, -103, -103, 0, 0, 0, 45, 45, 58, 67, 67, 67, 329, 329, 332, 332, 334, 359, 359, 359, 654, 654, 934, 1078], "ζ = 1/8*": [-102, -85, -85, 22, 22, 37, 50, 50, 63, 67, 67, 76, 319, 319, 319, 331, 331, 364, 364, 371, 660, 660, 945, 1076], "ζ = 1/4*": [-102, -48, -48, 31, 31, 41, 67, 68, 68, 96, 96, 119, 293, 294, 294, 332, 332, 372, 372, 387, 672, 672, 966, 1071], "ζ = 3/8*": [-101, -37, -37, 30, 30, 39, 68, 68, 70, 160, 160, 169, 259, 259, 261, 332, 332, 377, 377, 397, 683, 683, 982, 1064], "ζ = 1/2": [-101, -36, -36, 29, 29, 38, 68, 68, 70, 209, 213, 213, 217, 217, 228, 332, 332, 378, 378, 400, 686, 686, 987, 1061]}}, "density_of_states": {"bin_width_cm-1": 100, "percent_of_modes": [31, 11, 15, 18, 3, 0, 4, 5, 0, 3, 6], "percent_imaginary": 6.4}, "mean_frequency_cm-1": null, "zero_point_energy_meV_per_atom": null, "vibrational_entropy_J_per_K_mol_atoms": null, "isochoric_heat_capacity_J_per_K_mol_atoms": null}, "structure": {"origin_choice": 2, "cell": {"a": 8.894}, "sites": [["Cs", "8a", 0.125, 0.125, 0.125], ["Nb", "8b", 0.375, 0.375, 0.375], ["N", "16d", 0.5, 0.5, 0.5]], "relaxed_in": "r²SCAN", "starting_structure": "a calculated one from the Materials Project"}, "ground_state": {"method": "r²SCAN", "program": "our DFT code", "energy_above_hull_meV_per_atom": 9, "magnetic_order": "none"}, "notes_on_the_results": {"notes": ["There are imaginary modes at 5 of the 6 wavevectors that were calculated. The lowest calculated mode is 103i cm⁻¹ at Γ. It has 100% of its kinetic energy on N. N moves furthest. So the crystal would distort at 0 K, unless zero-point motion prevents it. Heat can make such a structure stable, which harmonic phonons can't show.", "The optical frequencies at Γ are without the shift of the longitudinal modes, which takes none above the highest.", "The sums over the modes don't count as values, since they need every mode to be real. With every imaginary mode, which is 6.4% of all, taken as a real one of the same size, the sums over the zone give a mean frequency of 292 cm⁻¹, a zero-point energy of 54.2 meV per atom, and at 298 K an entropy of 32.8 and a heat capacity of 20.3 J/(K·mol of atoms). The lowest gap in the spectrum runs from 413 to 654 cm⁻¹.", "The remaining notes are on the crystal's structure and ground state.", "The crystal lies 9 meV per atom above another structure of this formula, one from the Materials Project in space group Pbca."]}, "run_times": {"this_property": ["Our DFT code, r²SCAN single point, 5 runs (8 atoms, 128 k-points): 7 to 21 s each on 4 vCPUs (AMD EPYC), summing to 84 s.", "Our DFT code, r²SCAN single point, 14 runs: from 10 s (16 atoms, 64 k-points) to 23 s (32 atoms, 32 k-points) on 16 vCPUs (AMD EPYC), summing to 3.9 min.", "Our DFT code, r²SCAN DFPT permittivity and Born charges with their ground state (8 atoms, 5×5×5 k-mesh, further k-points of its own for the field's response): 28 s on 4 vCPUs (Intel Xeon Platinum 8488C).", "phonopy, phonon spectrum and thermal properties from given force constants (8 atoms): 2 s on 4 vCPUs (AMD EPYC).", "phonopy, phonon density of states from given force constants (8 atoms): 2 s on 4 vCPUs (AMD EPYC).", "phonopy, phonon dispersion from given force constants (8 atoms): 1 s on 4 vCPUs (AMD EPYC).", "Together these used 70 vCPU-minutes."]}}